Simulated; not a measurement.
{"formula": "Co2PaUO8", "space_group": "I-4m2", "property": "effective masses", "method": {"name": "r²SCAN+U without spin–orbit coupling or phonons, as the bare bands' conductivity masses, averaged over each edge's carriers at 300 K", "program": "The DFT code and BoltzTraP2 26.3.1", "known_error": "We have no test on magnets or on bands as narrow as its electrons', whose masses depend strongly on the functional and the U, and whose real carriers often hop as small polarons."}, "notes": ["A carrier's mass is the harmonic mean over directions.", "The distance to the next band is the least at one k-point, among the states within 0.1 eV of the edge.", "A density-of-states mass is that of one band with both spins which would hold as many carriers.", "The moments are held in their order, which a real crystal may have lost at 300 K. Another order, even of nearly the same energy, can halve or double a heavy mass.", "These masses can depend strongly on the U, and with the same U two codes differed by a quarter in one of our tests. Real carriers in such a crystal may hop as small polarons, which are left out.", "In reality an actinide's 5f bands are much changed by spin–orbit coupling and by correlation, which are left out, so the figures for any edge that is made of them are only a rough guide.", "Coordinates of k are in the reciprocal axes of the conventional cell.", "The remaining notes are on the crystal's structure and ground state.", "Few compounds of Pa have been made, so a missing competing phase is likelier than usual.", "In our tests on oxides, the gap in r²SCAN with a U missed measured ones by 0.5 eV on average, and was about as often too wide as too narrow.", "r²SCAN+U can choose the wrong magnetic order, or give one to a crystal that really has none."], "caution": "Some of these results are doubtful; see the notes after them.", "structure": {"cell": {"a": 6.794, "c": 6.834}, "sites": [["Co", "2a", 0, 0, 0], ["Co", "2c", 0, 0.5, 0.25], ["Pa", "2b", 0, 0, 0.5], ["U", "2d", 0, 0.5, 0.75], ["O", "8i", 0.2005, 0, 0.2021], ["O", "8i", 0.3121, 0, 0.5562]], "relaxed_in": "r²SCAN+U (U = 2.3 eV on Co and 1 eV on uranium)", "starting_structure": "a calculated one from the Alexandria database"}, "values": {"electron_mass_mₑ": 3.7, "electron_masses_by_direction_mₑ": {"in the ab plane": 8.9, "along c": 1.7}, "electron_density_of_states_mass_mₑ": 3.5, "effective_density_of_conduction_states_at_300_K_per_cm3": 1.6e+20, "conduction_bottom_at": "zone-boundary point k = (0, 0, 1)", "distance_to_the_next_conduction_band_of_its_spin_eV": 0.26, "distance_to_the_conduction_bottom_of_the_other_spin_eV": 0.48, "hole_mass_mₑ": 2.0, "hole_masses_by_direction_mₑ": {"in the ab plane": 2.5, "along c": 1.4}, "hole_density_of_states_mass_mₑ": 1.9, "effective_density_of_valence_states_at_300_K_per_cm3": 6.8e+19, "valence_top_at": "zone-boundary point k = (0.5, 0.5, 0.5)", "distance_to_the_next_valence_band_of_its_spin_eV": 0.44, "distance_to_the_valence_top_of_the_other_spin_eV": 0.19}, "ground_state": {"method": "r²SCAN+U", "program": "dft", "energy_above_hull_meV_per_atom": 101, "magnetic_order": "ferrimagnetic"}, "notes_on_the_results": {"notes": ["The gap of these bands, 1.09 eV, is well under HSE06's, 2.09, but HSE06 can overstate the gaps of such compounds, so either may be the nearer."]}, "run_times": {"this_property": ["r²SCAN+U single point with band energies, 5 runs (12 atoms, 256 k-points, spin-polarised): from 20 s (bands at 40 k-points) to 91 s (bands at 320 k-points) on 16 vCPUs, summing to 5.8 min.", "BoltzTraP2, band interpolation and Boltzmann transport (12 atoms, 9 bands, 400 irreducible k-points): 7 s on 4 vCPUs (AMD EPYC).", "Together these used 94 vCPU-minutes."]}}